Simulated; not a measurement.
{"formula": "V2O5", "space_group": "Pmmn", "property": "point defect", "of": {"defect": "Si on V's site"}, "method": {"name": "DD-RSH-CAM supercell at one k-point, with the atoms held where r²SCAN+rVV10 left them after a search in PBEsol, and corrected for its size", "program": "VASP 6.6.1, with our DFT code for the band gap and the permittivities, and pydefect 0.10.1 for the correction", "known_error": "Four deep acceptors' levels were 0.4 to 1.2 eV deeper than measured."}, "notes": ["Charges from +3 to −1 were calculated, in a supercell of 112 atoms whose images lie 11.0 Å apart. There, at one mean-value k-point, away from Γ, VASP relaxed 14 defect structures with PBEsol, and then, with r²SCAN+rVV10, the best at each charge that the defect held. A relaxation stops, often at its first step in the second functional, once it is predicted to gain under 4 meV more in the first or 8 meV in the second, and that gain is counted. One that runs out of steps may have up to 50 meV left. The size correction (after Kumagai and Oba) uses a static permittivity of 5 to 27 by axis.", "The remaining notes are on the crystal's structure and ground state.", "A real form can lie above another if it is made at high pressure or temperature. DFT can also misrank two forms, as r²SCAN puts rutile above anatase, and hcp Co above bcc.", "In our tests on thirteen oxides of pentavalent V, the gap in r²SCAN was from 13% narrower than the measured one to 30% wider, and more often wider."], "caution": "Some of these results are doubtful; see the notes after them.", "structure": {"origin_choice": 2, "cell": {"a": 3.535, "b": 11.564, "c": 4.222}, "sites": [["V", "4e", 0.25, 0.1018, 0.1118], ["O", "2a", 0.25, 0.25, 1.0064], ["O", "4e", 0.25, 0.1032, 0.4852], ["O", "4e", 0.25, 0.5687, 0.9962]], "relaxed_in": "r²SCAN+rVV10", "starting_structure": "a measured one from the Crystallography Open Database"}, "values": {"stable_charges": null, "transition_levels": null}, "ground_state": {"method": "r²SCAN+rVV10", "program": "our DFT code", "energy_above_hull_meV_per_atom": 13, "magnetic_order": "none"}, "notes_on_the_results": {"notes": ["VASP then ran DD-RSH-CAM on five of the defect's structures and on the perfect cell, with the atoms held. Those are the states that were stable in r²SCAN or might become so, and the hybrid hasn't tested any other charge. The valence-band top is the perfect cell's highest level, moved by r²SCAN's step from its k-point to the true top, and the gap of 4.5 eV is DD-RSH-CAM's by our DFT code. DD-RSH-CAM's share of exact exchange falls from 100% at short range to 19% at long range, which is the inverse of the crystal's electronic permittivity, and is half way between at 0.4 Å. Where a band edge is made of d levels whose shell isn't full, DD-RSH-CAM's gap can be far too wide: by 1 to 3 eV in the monoxides from MnO to NiO (Liu et al., 2020, J. Phys.: Condens. Matter 32, 015502). In our tests it is 0.7 eV too wide in TiO₂, whose shell is empty, and in LiCoO₂, whose cobalt has no moment, it is 6.5 eV where HSE06 gives 4.2.", "Its levels in DD-RSH-CAM aren't settled, since not every run finished soundly.", "Counting from the valence-band top, the study from r²SCAN+rVV10's energies, in HSE06's gap of 3.3 eV, has (+2/+1) at 1.18 eV; (+1/0) at 1.57 eV; (0/−1) at 1.94 eV. That puts (+2/+1) 2.08 eV, (+1/0) 1.69 eV and (0/−1) 1.32 eV below HSE06's conduction-band bottom.", "These further numbers aren't settled. By DD-RSH-CAM's own states, at +2, +1, 0 and −1, (+2/+1) lies 2.07 eV above the valence-band top, (+1/0) lies 2.21 eV below the conduction-band bottom and (0/−1) lies 1.32 eV below the conduction-band bottom.", "The remaining notes are on the crystal's structure and ground state.", "The crystal lies 13 meV per atom above another structure of this formula, one from our own calculations in space group P4/n."]}, "run_times": {"this_property": ["Our DFT code, r²SCAN DFPT permittivity and Born charges with their ground state (14 atoms, 100 k-points, further k-points of its own for the field's response): 11 s on 16 vCPUs (AMD EPYC).", "Our DFT code, RPA@r²SCAN dielectric matrix at one q-point with its ground state (14 atoms, 4 k-points, 720 empty bands, 150 eV screening cutoff): 13 s on 16 vCPUs (AMD EPYC).", "Our DFT code, DD-RSH-CAM single point (14 atoms, 64 k-points): 43 s on 16 vCPUs (AMD EPYC).", "Our DFT code, DD-RSH-CAM's screened stand-in single point with band energies (14 atoms, 64 k-points, bands at 3 k-points): 58 s on 16 vCPUs (AMD EPYC).", "Our DFT code, r²SCAN single point, 2 runs (14 atoms): 7 s (48 k-points) and 10 s (224 k-points) on 4 vCPUs.", "Our DFT code, r²SCAN single point with band energies (14 atoms, 48 k-points, bands at 97 k-points): 6 s on 16 vCPUs (AMD EPYC).", "Our DFT code, r²SCAN single point with band energies, 3 runs (14 atoms): from 6 s (48 k-points, bands at 8 k-points) to 9 s (48 k-points, bands at 31 k-points) on 4 vCPUs (Intel Xeon), summing to 23 s.", "Our DFT code, HSE06 single point with band energies (14 atoms, 64 k-points, bands at 3 k-points): 33 s on 16 vCPUs (AMD EPYC).", "Our DFT code, r²SCAN DFPT Γ-point phonons, permittivity and Born charges with their ground state (14 atoms, 100 k-points, further k-points of its own for the field's response): 23 s on 16 vCPUs (AMD EPYC).", "pydefect, finite-size charge corrections, 18 runs: 2 to 5 s each on 4 vCPUs (AMD EPYC), summing to 60 s.", "Its runs, timed or not, include those on the perfect crystal, and the semilocal search for the defect's structures."]}}